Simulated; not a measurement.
{"series": "Interstitial Cu at the dislocations of ZnO", "what_changes": "the dislocation", "about": "These values are gathered from the members' own records, and the series may have further members that aren't given here. A pair of members is compared in the methods that have both. The methods disagree on it if two put it in opposite orders, each by more than any stated margin, and it's otherwise too close to tell if one is within that margin. Signs are counted likewise. A percentage is null where the mean size is within the margin. Agreement between methods doesn't show that they're right.", "quantities": [{"quantity": "the binding energy at the best place found, with the Fermi level at mid-gap unless a note says otherwise, in eV (positive for attraction)", "methods_and_checks": ["Plane-wave PAW DFT, on periodic arrays of dislocations 1 to 4 nm apart. r²SCAN relaxed the structures, and the other methods are single points. This kind of calculation missed its small check against measurements. In Si, r²SCAN binds neutral O 44% and neutral B 90% more strongly than measured, and neutral Au 53% more weakly, though measurements average over sites. A weaker check of sites, mostly against images of nitride alloys, passed with 9 of 10: in eight cases in GaN, AlN and diamond (four from one experiment) r²SCAN puts the solute on the observed side of the core, as its size alone would, and in GaN it picks the dislocation that gathers more Al, but not the one that gathers more Mg. Binding energies in other hosts, and the charge levels, are unchecked."], "members": [{"member": "perfect basal screw dislocation (shuffle set)", "note": "Its charge is +1 at the core and +1 in the perfect crystal.", "r²SCAN": 1.15, "HSE06": 1.19, "dielectric-dependent r²SCAN hybrid": 1.26}, {"member": "threading edge (a-type) dislocation (8 ring)", "note": "Its charge is +1 at the core and +1 in the perfect crystal.", "r²SCAN": 1.74, "HSE06": 1.81, "dielectric-dependent r²SCAN hybrid": 1.95}, {"member": "threading screw (c-type) dislocation", "note": "Its charge is +1 at the core and +1 in the perfect crystal.", "r²SCAN": 2.66, "HSE06": 2.66, "dielectric-dependent r²SCAN hybrid": 2.69}, {"member": "threading mixed (a+c) dislocation", "note": "Its charge is +1 at the core and +1 in the perfect crystal. Its record lists doubts.", "r²SCAN": 1.69, "HSE06": 1.74, "dielectric-dependent r²SCAN hybrid": 1.84}], "agreement": {"margin": 0.03, "all methods": {"on_each_member's_sign": {"agree": 4, "disagree": 0}, "on_each_pair's_order": {"agree": 6, "disagree": 0}}, "HSE06 against r²SCAN": {"on_each_member's_sign": {"agree": 4, "disagree": 0}, "on_each_pair's_order": {"agree": 6, "disagree": 0}, "mean_difference": 0.04, "mean_absolute_difference_as_percent_of_the_mean_size": 2.2, "mean_absolute_difference_in_changes_between_members_as_percent_of_their_mean_size": 4.8}, "dielectric-dependent r²SCAN hybrid against r²SCAN": {"on_each_member's_sign": {"agree": 4, "disagree": 0}, "on_each_pair's_order": {"agree": 6, "disagree": 0}, "mean_difference": 0.125, "mean_absolute_difference_as_percent_of_the_mean_size": 6.9, "mean_absolute_difference_in_changes_between_members_as_percent_of_their_mean_size": 12.7}}}]}